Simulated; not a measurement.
{"formula": "RuSe2", "space_group": "Pa-3", "property": "the gap in a hybrid made for molecules, with unscreened exchange at long range", "method": {"name": "a long-range corrected hybrid, starting from the crystal as relaxed in r²SCAN", "program": "dft", "settings": {"hybrid": "LC-wPBE"}, "run_in": "LC-ωPBE", "as_run": ["The DFT code calculated the crystal as relaxed in r²SCAN, with no atom moved, in LC-ωPBE, which has no exact exchange at short range and 100% at long range, on PBE."], "in_general": "CAM-B3LYP (Yanai et al., 2004) and LC-ωPBE (Vydrov and Scuseria, 2006) lack a crystal's screening. Spin–orbit coupling and zero-point motion are left out. Allowing for those, in our tests CAM-B3LYP's gaps were 1 to 3 eV too wide in semiconductors and main-group oxides, and LC-ωPBE's 4 to 5, reaching 5 and 7 with partly filled d shells. CAM-B3LYP was within about 1 eV in alkali halides and alkaline-earth fluorides. The DFT code gives the levels and the moments. Our own scripts find the band edges, taking levels between the k-mesh's points from a like hybrid of shorter range."}, "notes": ["The DFT code calculated the crystal as relaxed in r²SCAN, with no atom moved, in LC-ωPBE, which has no exact exchange at short range and 100% at long range, on PBE."], "values": {"band_gap_by_LC-ωPBE_in_eV": 5.87}, "structure": {"cell": {"a": 5.971}, "sites": [["Ru", "4a", 0, 0, 0], ["Se", "8c", 0.3803, 0.3803, 0.3803]], "relaxed_in": "r²SCAN", "starting_structure": "a measured one from the Crystallography Open Database"}, "notes_on_the_results": {"notes": ["Band gap (LC-ωPBE): 5.87 eV, direct, at Γ. r²SCAN's own gap is 0.50 eV, from a point near k = (0.41, 0, 0) to Γ, and its least direct gap is 0.81 eV. Here k is in the reciprocal axes of the conventional cell."]}, "run_times": {"this_calculation": ["LC-ωPBE single point (12 atoms, 5×5×5 k-mesh): 55 s on 16 vCPUs (AMD EPYC).", "The DFT code, double-range-separated hybrid single point with band energies (12 atoms, 5×5×5 k-mesh, bands at 2 k-points): 76 s on 16 vCPUs (AMD EPYC).", "Together these used 35 vCPU-minutes."]}}